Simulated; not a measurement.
{"series": "The coherent twin boundary on (1 1 1) in zinc-blende SiC, by free carriers", "what_changes": "the free carriers", "about": "These values are gathered from the members' own records, and the series may have further members that aren't given here. A pair of members is compared in the methods that have both. The methods disagree on it if two put it in opposite orders, each by more than any stated margin, and it's otherwise too close to tell if one is within that margin. Signs are counted likewise. A percentage is null where the mean size is within the margin. Agreement between methods doesn't show that they're right.", "quantities": [{"quantity": "the fault's energy, in mJ/m²", "methods_and_checks": [{"for": ["10×10²⁰ free electrons per cm³", "2×10²⁰ free electrons per cm³", "2×10²⁰ free holes per cm³", "10×10²⁰ free holes per cm³"], "about": "r²SCAN relaxed a member in the DFT code, with plane waves and PAW, and any other functional is a single point on that structure, scaled to its own volume but for HSE06 and TASK. The carriers have a uniform background of opposite charge in place of dopants, in the neutral crystal's lattice. The smearing weakens their binding, and a deep level can draw only on the carriers of this short cell. Against measured intrinsic, I2 and single Shockley faults in 20 semiconductors, the median error was 10% (6 mJ/m²) in r²SCAN, 11% in HSE06, 18% in PBEsol and 29% in LDA. r²SCAN missed by a factor of 1.7 to 4.6 in ZnO, where it was low, and in GaN, InN, BeO, ZnS and ZnSe, where it was high. Other stackings' energies weren't checked. The effect of strain or of carriers hasn't been checked against measurements."}, {"for": ["none"], "about": "r²SCAN relaxed a member in the DFT code, with plane waves and PAW, and any other functional is a single point on that structure, scaled to its own volume but for HSE06 and TASK. Against measured intrinsic, I2 and single Shockley faults in 20 semiconductors, the median error was 10% (6 mJ/m²) in r²SCAN, 11% in HSE06, 18% in PBEsol and 29% in LDA. r²SCAN missed by a factor of 1.7 to 4.6 in ZnO, where it was low, and in GaN, InN, BeO, ZnS and ZnSe, where it was high. Other stackings' energies weren't checked."}], "members": [{"member": "10×10²⁰ free electrons per cm³", "note": "In HSE06 the DFT code warned of excitonic_instability. That is a numerical caution on a cell with little or no gap, and not a finding.", "r2SCAN": 42.2, "HSE06": 38.7, "PBEsol": 30.2, "LDA": 31.8}, {"member": "2×10²⁰ free electrons per cm³", "note": "In HSE06 the DFT code warned of excitonic_instability. That is a numerical caution on a cell with little or no gap, and not a finding.", "r2SCAN": 5.4, "HSE06": 1.3, "PBEsol": -6.5, "LDA": -5.6}, {"member": "none", "r2SCAN": -2.2, "HSE06": -6.4, "PBEsol": -14.0, "LDA": -13.2}, {"member": "2×10²⁰ free holes per cm³", "note": "In HSE06 the DFT code warned of excitonic_instability. That is a numerical caution on a cell with little or no gap, and not a finding.", "r2SCAN": -3.1, "HSE06": -7.3, "PBEsol": -14.8, "LDA": -14.1}, {"member": "10×10²⁰ free holes per cm³", "note": "In HSE06 the DFT code warned of excitonic_instability. That is a numerical caution on a cell with little or no gap, and not a finding.", "r2SCAN": -4.8, "HSE06": -9.6, "PBEsol": -16.3, "LDA": -15.6}], "agreement": {"margin": 2.0, "all methods": {"on_each_member's_sign": {"agree": 4, "disagree": 1}, "on_each_pair's_order": {"agree": 8, "disagree": 0, "too_close_to_tell": 2}}, "HSE06 against r2SCAN": {"on_each_member's_sign": {"agree": 4, "disagree": 0, "too_close_to_tell": 1}, "on_each_pair's_order": {"agree": 8, "disagree": 0, "too_close_to_tell": 2}, "mean_difference": -4.16, "mean_absolute_difference_as_percent_of_the_mean_size": 36.0, "mean_absolute_difference_in_changes_between_members_as_percent_of_their_mean_size": 2.6}, "PBEsol against r2SCAN": {"on_each_member's_sign": {"agree": 4, "disagree": 1}, "on_each_pair's_order": {"agree": 8, "disagree": 0, "too_close_to_tell": 2}, "mean_difference": -11.8, "mean_absolute_difference_as_percent_of_the_mean_size": 102.1, "mean_absolute_difference_in_changes_between_members_as_percent_of_their_mean_size": 1.2}, "LDA against r2SCAN": {"on_each_member's_sign": {"agree": 4, "disagree": 1}, "on_each_pair's_order": {"agree": 8, "disagree": 0, "too_close_to_tell": 2}, "mean_difference": -10.8, "mean_absolute_difference_as_percent_of_the_mean_size": 93.9, "mean_absolute_difference_in_changes_between_members_as_percent_of_their_mean_size": 1.4}}}]}